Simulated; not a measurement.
{"formula": "NiCr2O4", "space_group": "I4_1/amd", "property": "band gap", "method": {"name": "HSE06, without phonons or spin–orbit coupling", "program": "dft", "known_error": "In our tests on 44 magnetic insulators of 3d metals, HSE06 missed the measured gap, mostly an edge of absorption, by 0.7 eV on average, and was usually too wide."}, "notes": ["The least direct gap is taken within one spin.", "Excitations within a partly filled d shell can absorb light far below this gap.", "Coordinates of k are in the reciprocal axes of the conventional cell.", "The remaining notes are on the crystal's structure and ground state.", "r²SCAN+U can choose the wrong magnetic order, or give one to a crystal that really has none."], "caution": "The crystal's structure or ground state is in some doubt; see the notes after the results.", "values": {"band_gap_eV": 3.22, "gap_type": "indirect", "valence_top_at": "zone-boundary point k = (0, 0, 1)", "conduction_bottom_at": "zone-boundary point k = (0.5, 0.5, 0)", "least_direct_gap_eV": 3.29, "least_direct_gap_at": "zone-boundary point k = (0.5, 0.5, 0)", "sizes_of_the_largest_moments_within_atomic_spheres_μB": {"Cr": 2.47, "Ni": 1.67}}, "measured": ["Measured on NiCr2O4 (spinel, Fd-3m): optical gap 1.8 eV (ceramic, 298 K, UV-Vis absorption).", "Measured on NiCr2O4 (spinel, Fd-3m): optical gap 1.8 eV (ceramic, 298 K, direct-transition plot, UV-Vis absorption).", "Measured on NiCr2O4 (Fddd): ordered moment 1.49 μB (for Cr, 2 K, neutron powder diffraction).", "Measured on NiCr2O4 (Fddd): ordered moment 1.83 μB (for Ni, 2 K, neutron powder diffraction)."], "structure": {"origin_choice": 2, "cell": {"a": 5.96, "c": 8.137}, "sites": [["Ni", "4a", 0, 0.75, 0.125], ["Cr", "8d", 0, 0, 0.5], ["O", "16h", 0, 0.0276, 0.2561]], "relaxed_in": "r²SCAN+U (U = 2.4 eV on Ni and 1 eV on Cr)", "starting_structure": "a measured one from the Crystallography Open Database"}, "ground_state": {"method": "r²SCAN+U", "program": "dft", "energy_above_hull_meV_per_atom": 23, "band_gap_eV": 1.91, "magnetic_order": "ferrimagnetic", "kind_of_order_is_decided_in_this_method": false}, "notes_on_the_results": {"notes": ["Both edges belong to the majority spin.", "The remaining notes are on the crystal's structure and ground state.", "The magnetic order is undecided, since the states that were compared may fill their orbitals differently.", "In rougher runs, whose k-points may differ, another magnetic order has nearly the lowest one's energy, and a gap in r²SCAN+U that is about 0.4 eV wider.", "In its magnetic order, a distortion strains the crystal by up to 1.9% and shifts atoms by up to 0.07 Å, which is averaged out in the structure that is given."]}, "run_times": {"this_property": ["HSE06 single point with band energies (14 atoms, 48 k-points, bands at 6 k-points, spin-polarised): 36 s on 16 vCPUs (AMD EPYC)."]}}